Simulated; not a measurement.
{"formula": "Sr2Pt6GaB", "space_group": "R-3m", "property": "electric field gradients and quadrupole couplings", "method": {"name": "r²SCAN", "program": "dft", "known_error": "These runs use's own PAW data, which differ from the ground state's."}, "notes": ["The gradients are for atoms at rest. Vzz is the tensor's principal value of largest size. A coupling is the size of eQVzz/h, for the isotope's tabulated quadrupole moment Q (Stone, IAEA, INDC(NDS)-0833, 2021).", "Spin–orbit coupling is left out, which can move the gradients at and beside Pt. In our tests it moved some heavy elements' by next to nothing, and Bi's in Bi₂Se₃ by over half.", "We haven't compared a gradient at Pt with measurement, so the known error doesn't cover it."], "caution": "Some of these results are doubtful; see the notes after them.", "values": {"sites": {"Sr": {"Vzz_1e21_V_per_m2": 1.52, "asymmetry": 0.0, "isotope": "87Sr", "quadrupole_coupling_size_MHz": 11.2, "highest_NQR_line_MHz": 1.87}, "Pt": {"Vzz_1e21_V_per_m2": -21.0, "asymmetry": 0.03, "Vzz_axis": "at 13° to its shortest bond (to B)"}, "Ga": {"Vzz_1e21_V_per_m2": -11.8, "asymmetry": 0.0, "isotope": "69Ga", "quadrupole_coupling_size_MHz": 49.0, "highest_NQR_line_MHz": 24.5}, "B": {"Vzz_1e21_V_per_m2": -0.18, "asymmetry": 0.0, "isotope": "11B", "quadrupole_coupling_size_MHz": 0.181, "highest_NQR_line_MHz": 0.09}}}, "structure": {"cell": {"a": 5.79, "c": 19.096}, "sites": [["Sr", "6c", 0, 0, 0.2873], ["Pt", "18h", 0.1568, 0.8432, 0.1063], ["Ga", "3a", 0, 0, 0], ["B", "3b", 0, 0, 0.5]], "relaxed_in": "r²SCAN", "starting_structure": "a calculated one from the Alexandria database"}, "ground_state": {"method": "r²SCAN", "program": "dft", "energy_above_hull_meV_per_atom": 41, "magnetic_order": "none"}, "notes_on_the_results": {"notes": ["Among the atoms of Pt, Vzz lies along 3 different directions.", "By Löwdin's projections in the DFT code, Pt's d orbitals hold 9.01 electrons, and dxy + dx²−y² − (dxz + dyz)/2 − dz² is +0.27, with z along the axis of Vzz. These counts move charge from anions to cations, so they compare only between sites with like neighbours, and to about 0.03 electron. A positive imbalance makes Vzz more positive, but uneven p orbitals, which aren't counted, often outweigh it.", "The gradient at Pt is what is left of large parts that cancel.", "At Sr, Ga and B, a coarser mesh of k-points may change the gradient by up to a quarter, or by 0.04 × 10²¹ V/m² where it is small."]}, "run_times": {"this_property": ["r²SCAN single point with electric field gradients (10 atoms, 2,560 k-points): 2.9 min on 4 vCPUs (Intel Xeon).", "r²SCAN single point with electric field gradients on a coarser k-mesh as a check (10 atoms, 11×11×11 k-mesh): 3.1 min on 4 vCPUs (Intel Xeon).", "r²SCAN single point (10 atoms, 675 k-points): 27 s on 4 vCPUs (AMD EPYC).", "Together these used 26 vCPU-minutes."]}}